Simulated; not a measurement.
{"formula": "Ba2Sr5Sb3O2", "space_group": "I4/mmm", "property": "Mössbauer parameters", "of": {"nucleus": "121Sb"}, "method": {"name": "r²SCAN+rVV10", "program": "dft", "known_error": "In our tests its isomer shifts missed 16 measured ones by 0.5 mm/s on average, and its quadrupole couplings missed 83 measured ones of various elements, three of them Sb's, by 10% in the median."}, "notes": ["The parameters are for atoms at rest. Velocities are for the γ ray of 37.13 keV. The coupling is eQVzz, for the ground level's tabulated quadrupole moment Q of −543 mb (Stone, IAEA, INDC(NDS)-0833, 2021). A site's number counts its element's sites in the structure's order.", "The hyperfine field rests on the calculated magnetic order, leaves out its orbital and dipolar parts, and isn't given as a value. At Sb in Pd₂MnSb it was 15% too large (Phys. Rev. C 13, OSTI 7362589).", "The isomer shift is against InSb, from the density at the nucleus by a straight line that is fitted to the measured shifts of 16 sites. In our tests that line put InSb itself at +0.47 mm/s, and not at zero. How well it ranks similar crystals hasn't been tested.", "Spin–orbit coupling is left out, which can move the gradients at and beside Sb. In our tests it moved some heavy elements' by next to nothing, and Bi's in Bi₂Se₃ by over half.", "The gradients are those of the magnetic state, whose order, uneven filling of the orbitals or slight distortion can give a site a gradient or an asymmetry that the structure's symmetry forbids."], "caution": "Some of these results are doubtful; see the notes after them.", "values": {"sites": {"Sb1": {"isomer_shift_mm_per_s": 1.63, "quadrupole_coupling_mm_per_s": -0.44, "Vzz_1e21_V_per_m2": 1.0, "asymmetry": 0, "Vzz_axis": "along c", "contact_hyperfine_field_T": null}, "Sb2": {"isomer_shift_mm_per_s": 1.53, "quadrupole_coupling_mm_per_s": -0.17, "Vzz_1e21_V_per_m2": 0.39, "asymmetry": 0, "Vzz_axis": "along c (towards a neighbouring Ba)", "contact_hyperfine_field_T": null}}, "mean_isomer_shift_mm_per_s": 1.56}, "structure": {"cell": {"a": 5.034, "c": 28.568}, "sites": [["Ba", "4e", 0, 0, 0.2032], ["Sr", "2a", 0, 0, 0], ["Sr", "8g", 0, 0.5, 0.094], ["Sb", "2b", 0, 0, 0.5], ["Sb", "4e", 0, 0, 0.3272], ["O", "4e", 0, 0, 0.0862]], "relaxed_in": "r²SCAN+rVV10", "starting_structure": "a calculated one from the Alexandria database"}, "ground_state": {"method": "r²SCAN+rVV10", "program": "dft", "energy_above_hull_meV_per_atom": 32, "magnetic_order": "ferromagnetic", "kind_of_order_is_decided_in_this_method": false}, "notes_on_the_results": {"notes": ["At Sb1, a coarser mesh of k-points changes the quadrupole coupling by 0.04 mm/s.", "At Sb1 the calculation gives a contact hyperfine field of −0.1 T, counted as positive along the crystal's net spin moment.", "At Sb2 the calculation gives a contact hyperfine field of −3.5 T, counted as positive along the crystal's net spin moment.", "By Löwdin's projections, Sb1's valence shell holds 1.45 s and 3.93 p electrons, of which the p orbital along the axis of Vzz holds 1.31 electrons, and the two across it 1.31 each on average; Sb2's valence shell holds 1.46 s and 3.95 p electrons, of which the p orbital along the axis of Vzz holds 1.32 electrons, and the two across it 1.32 each on average. These counts move charge from anions to cations, so they compare only between sites with like neighbours, and to about 0.03 electron. In our tests an imbalance of under 0.2 electron followed the gradient poorly. In a few test crystals an s electron was worth about −19 mm/s of shift, and a p electron +1.", "The remaining notes are on the crystal's structure and ground state.", "The magnetic order is undecided, since no order with opposed spins was tried. DFT often gives a metal weak moments that the real one lacks, so this one's may not be real."]}, "run_times": {"this_property": ["r²SCAN+rVV10 single point with electric field gradients, 2 runs (12 atoms, spin-polarised): 38 s (256 k-points) and 55 s (675 k-points) on 16 vCPUs (AMD EPYC).", "r²SCAN+rVV10 single point (12 atoms, 256 k-points, spin-polarised): 43 s on 16 vCPUs (AMD EPYC).", "Together these used 36 vCPU-minutes."]}}